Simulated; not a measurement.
{"formula": "RbEuPO4", "space_group": "Pnma", "property": "band gap", "method": {"name": "HSE06, without phonons or spin–orbit coupling", "program": "our DFT code", "known_error": "In our tests on three rock-salt chalcogenides of divalent europium, HSE06's gap was 1 to 1.5 eV narrower than the measured one, and we have no test on its other compounds."}, "notes": ["With divalent europium this gap depends on the code: VASP's is usually about 0.3 eV narrower than our DFT code's.", "HSE06 with spin–orbit coupling isn't set up here for magnets.", "The remaining notes are on the crystal's structure and ground state.", "r²SCAN can make the volume of a compound of divalent Eu 5% too small.", "r²SCAN puts europium's filled 4f states too high, so the real gap may be much wider than r²SCAN's.", "r²SCAN can choose the wrong magnetic order, or give one to a crystal that really has none."], "caution": "The crystal's structure or ground state is in some doubt; see the notes after the results.", "structure": {"cell": {"a": 7.511, "b": 5.595, "c": 9.776}, "sites": [["Rb", "4c", 0.1483, 0.25, 0.0852], ["Eu", "4c", 0.0019, 0.25, 0.693], ["P", "4c", 0.2217, 0.25, 0.4151], ["O", "4c", 0.0168, 0.25, 0.4235], ["O", "4c", 0.2981, 0.25, 0.5628], ["O", "8d", 0.2161, 0.5226, 0.8383]], "relaxed_in": "r²SCAN", "starting_structure": "a calculated one from the Materials Project"}, "values": {"band_gap_eV": 3.58, "gap_type": "direct", "valence_top_at": "Γ", "conduction_bottom_at": "Γ", "least_direct_gap_eV": 3.58, "band_gap_with_spin_orbit_eV": null}, "ground_state": {"method": "r²SCAN", "program": "our DFT code", "energy_above_hull_meV_per_atom": 0, "band_gap_eV": 1.41, "magnetic_order": "ferromagnetic", "kind_of_order_is_decided_in_this_method": false}, "notes_on_the_results": {"notes": ["Both edges belong to the majority spin.", "The remaining notes are on the crystal's structure and ground state.", "The magnetic order is undecided, since the lowest states are too close to rank with confidence.", "The gap depends on the order: in r²SCAN and on the same k-points, another state, with opposed spins and no net moment, has a gap that is 0.18 eV wider."]}, "run_times": {"this_property": ["Our DFT code, HSE06 single point with band energies (28 atoms, 24 k-points, bands at 5 k-points, spin-polarised): 1.8 min on 16 vCPUs (AMD EPYC)."]}}